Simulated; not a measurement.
{"material": "amorphous Y₇₁Si₂₉ oxynitride with 5% N", "family": "amorphous high-κ oxides", "design": {"base": "Y", "second": "Si", "second_percent": 29, "third": null, "third_percent": 0, "fourth": null, "fourth_percent": 0, "nitrogen": 5}, "nominal_atomic_percent": {"N": 3.08, "O": 58.53, "Si": 11.13, "Y": 27.26}, "method": "One cell of this glass, which learned potentials quenched from the melt and DFT then relaxed. One cell's values scatter about the glass's. Springs kept the hot anions from pairing. So fast a quench leaves more disorder than a real glass has, and the composition may really crystallise or unmix. VASP then calculated the cells in r²SCAN+rVV10 at one k-point, without spin. A cell counts as relaxed if no force is over 0.15 eV/Å. A learned potential proposes how the ions follow a strain or a field, and directions in which it slides are pinned. That can leave one cell's modulus a fifth too high. The moduli are Voigt's averages, an upper bound. Neighbours are counted within 1.32 times the cation's usual distance to its three nearest anions, and their means are over the cations. The mean bond length averages each kind of bond's median. The formation energy is from the elements' crystals and molecules, whose runs had their own cutoff and k-meshes, with no correction. The electrons' responses are plain r²SCAN's. The spectrum is of independent electrons on a finer mesh, with the empty bands raised by HSE06's shift. Tauc's line is fitted where α is 30,000 to 200,000 per cm, and no gap is given where it ends well below the cells' lowest transitions. The index is at 633 nm, from ε∞ in a finite field, with that spectrum's dispersion.", "check_against_measurements": {"summary": "Against measurements on dense films and bulk glasses of oxides and oxynitrides, this method's mean error, and its root-mean-square error in a change, were: density 1% low and 5% (45 cases); Young's modulus 18% low and 21% (29 cases); index 1% high and 3% (34 cases); dielectric constant κ 3% low and 37% (76 cases); Tauc gap 13% low and 23% (31 cases, and 1 with no value). Over amorphous materials of all sorts, they were 1% high and 2% for 50 bond lengths, and 1% high and 13% for 53 coordination numbers. No formation energy or thermal conductivity was compared.", "properties": {"density": {"bar": "met", "least_change_taken_as_resolved": "12%"}, "Young's modulus": {"bar": "missed, with an error in a change of 21% (23% among films), against a bar of 11% and 64% for predicting no change", "least_change_taken_as_resolved": "26%"}, "refractive index": {"bar": "missed, with an error in a change of 4.1% among films, against a bar of 3.5% and 19% for predicting no change", "least_change_taken_as_resolved": "7%"}, "dielectric constant κ": {"bar": "missed, with an error in a change of 37% (45% among films), against a bar of 15% and 90% for predicting no change", "least_change_taken_as_resolved": "57%"}, "Tauc gap": {"bar": "missed, with an error in a change of 23%, against a bar of 9% and 39% for predicting no change", "least_change_taken_as_resolved": "26%"}, "mean bond length": {"bar": "missed, with an error in a change of 2.7% among films, against a bar of 2% and 22% for predicting no change", "least_change_taken_as_resolved": "4%"}, "mean coordination number": {"bar": "missed, with an error in a change of 13% (15% among films), against a bar of 10% and 69% for predicting no change", "least_change_taken_as_resolved": "17%"}}}, "atoms_in_the_cell": {"N": 3, "O": 58, "Si": 11, "Y": 27}, "density_g_per_cm3": 4.583, "youngs_modulus_gpa": 99.806, "mean_coordination": 5.658, "mean_bond_length_angstrom": 2.183, "formation_energy_ev_per_atom": -3.543, "bulk_modulus_gpa": 92.092, "shear_modulus_gpa": 37.823, "failures": [], "structure_from_the_learned_potential": {"cubic_cell_side_angstrom": 11.026, "positions_angstrom": {"N": [[9.703, 1.395, 5.957], [9.77, 0.536, 3.101], [3.176, 2.462, 8.079]], "O": [[10.867, 0.246, 8.06], [4.938, 5.382, 4.538], [3.621, 1.903, 2.421], [3.9, 5.24, 9.651], [1.502, 4.844, 1.518], [9.531, 3.017, 3.947], [6.499, 6.306, 7.082], [2.009, 5.77, 4.7], [2.067, 8.755, 4.779], [10.478, 10.525, 0.505], [8.619, 4.526, 1.635], [7.273, 10.627, 5.203], [4.058, 8.912, 9.997], [8.208, 10.913, 7.921], [3.975, 10.212, 1.997], [5.418, 7.348, 0.424], [10.25, 7.216, 4.413], [0.271, 2.971, 8.749], [2.995, 0.471, 10.088], [2.123, 7.876, 1.266], [1.243, 4.103, 6.479], [6.552, 6.446, 2.659], [2.339, 11.023, 6.51], [3.363, 3.226, 5.141], [4.37, 7.627, 3.378], [5.427, 0.159, 7.828], [9.911, 9.74, 6.219], [8.811, 2.502, 8.728], [4.494, 8.728, 6.868], [8.174, 8.552, 2.435], [0.763, 7.076, 7.442], [0.924, 1.6, 4.456], [4.73, 0.241, 4.746], [4.467, 5.18, 1.99], [1.574, 8.926, 8.902], [10.924, 9.258, 2.703], [10.592, 2.628, 0.738], [8.974, 6.921, 6.983], [1.39, 0.292, 1.974], [8.198, 6.779, 0.206], [8.098, 5.343, 5.053], [10.229, 7.873, 9.594], [6.561, 0.1, 2.748], [8.042, 1.265, 10.977], [6.306, 2.917, 1.75], [10.452, 6.748, 1.745], [2.511, 3.001, 10.624], [6.31, 2.913, 7.267], [6.423, 2.109, 4.573], [9.606, 4.194, 6.976], [3.436, 5.359, 6.847], [7.349, 7.969, 5.207], [1.297, 6.282, 9.922], [6.607, 8.355, 9.11], [9.792, 4.982, 9.428], [6.892, 4.912, 9.598], [5.033, 2.053, 10.15], [6.152, 9.862, 0.235]], "Si": [[10.299, 1.607, 4.345], [5.053, 6.182, 3.154], [7.687, 6.603, 6.026], [2.592, 4.564, 5.669], [5.605, 8.584, 10.374], [9.853, 3.694, 8.478], [10.874, 10.767, 2.091], [9.562, 0.103, 7.051], [0.694, 7.535, 9.048], [6.289, 0.481, 4.288], [3.437, 2.014, 9.697]], "Y": [[9.04, 9.413, 4.199], [5.297, 0.923, 1.081], [8.493, 2.328, 1.883], [10.688, 5.835, 6.015], [2.506, 9.781, 0.452], [10.104, 1.211, 10.119], [8.11, 3.124, 5.793], [1.101, 1.817, 6.846], [8.196, 6.617, 9.076], [8.681, 6.3, 3.021], [1.689, 2.686, 1.582], [5.973, 8.83, 2.212], [3.075, 6.125, 0.419], [4.613, 1.758, 6.5], [2.102, 4.479, 8.69], [6.92, 1.463, 9.042], [0.936, 9.268, 6.627], [9.539, 8.404, 0.68], [4.882, 3.347, 3.36], [5.362, 4.768, 8.143], [1.093, 7.336, 3.109], [10.51, 4.991, 0.497], [3.748, 7.291, 5.524], [6.589, 9.393, 7.035], [6.633, 5.184, 0.657], [2.768, 10.957, 3.806], [3.537, 10.133, 8.264]]}}, "structure_relaxed_by_dft": {"cubic_cell_side_angstrom": 11.006, "positions_angstrom": {"N": [[9.686, 1.397, 5.941], [9.759, 0.544, 3.087], [3.178, 2.469, 8.07]], "O": [[10.865, 0.248, 8.038], [4.938, 5.354, 4.541], [3.623, 1.889, 2.413], [3.897, 5.233, 9.628], [1.503, 4.848, 1.542], [9.527, 3.031, 3.941], [6.448, 6.291, 7.04], [2.01, 5.756, 4.67], [2.067, 8.735, 4.783], [10.499, 10.501, 0.493], [8.599, 4.513, 1.611], [7.286, 10.613, 5.202], [4.035, 8.895, 9.984], [8.201, 10.894, 7.917], [3.969, 10.18, 2.001], [5.393, 7.317, 0.417], [10.221, 7.219, 4.398], [0.274, 2.972, 8.728], [3.0, 0.488, 10.098], [2.121, 7.862, 1.259], [1.225, 4.1, 6.459], [6.538, 6.426, 2.644], [2.352, 0.009, 6.486], [3.347, 3.205, 5.134], [4.357, 7.605, 3.382], [5.422, 0.158, 7.827], [9.898, 9.721, 6.206], [8.797, 2.496, 8.711], [4.475, 8.723, 6.868], [8.159, 8.532, 2.425], [0.766, 7.066, 7.434], [0.927, 1.596, 4.448], [4.737, 0.22, 4.743], [4.453, 5.158, 1.992], [1.569, 8.923, 8.907], [10.91, 9.238, 2.7], [10.587, 2.618, 0.738], [8.93, 6.932, 6.962], [1.403, 0.295, 1.982], [8.172, 6.769, 0.214], [8.088, 5.338, 5.032], [10.206, 7.86, 9.582], [6.558, 0.093, 2.737], [8.043, 1.253, 10.959], [6.292, 2.908, 1.743], [10.437, 6.737, 1.735], [2.501, 3.023, 10.617], [6.302, 2.894, 7.251], [6.419, 2.101, 4.561], [9.578, 4.207, 6.964], [3.422, 5.35, 6.828], [7.304, 7.96, 5.172], [1.29, 6.269, 9.916], [6.581, 8.33, 9.087], [9.775, 4.981, 9.417], [6.89, 4.896, 9.562], [5.03, 2.074, 10.139], [6.135, 9.84, 0.231]], "Si": [[10.28, 1.61, 4.337], [5.046, 6.159, 3.157], [7.646, 6.596, 5.998], [2.578, 4.554, 5.645], [5.584, 8.56, 10.355], [9.832, 3.694, 8.463], [10.865, 10.75, 2.09], [9.549, 0.108, 7.035], [0.693, 7.525, 9.041], [6.295, 0.472, 4.282], [3.432, 2.035, 9.692]], "Y": [[9.029, 9.385, 4.19], [5.275, 0.912, 1.081], [8.481, 2.32, 1.877], [10.65, 5.841, 5.998], [2.479, 9.768, 0.454], [10.096, 1.201, 10.095], [8.097, 3.126, 5.782], [1.101, 1.826, 6.823], [8.179, 6.608, 9.066], [8.662, 6.279, 2.999], [1.687, 2.686, 1.605], [5.961, 8.81, 2.21], [3.081, 6.11, 0.422], [4.604, 1.743, 6.484], [2.087, 4.489, 8.667], [6.908, 1.462, 9.03], [0.938, 9.256, 6.623], [9.524, 8.397, 0.681], [4.876, 3.331, 3.356], [5.345, 4.745, 8.121], [1.1, 7.308, 3.099], [10.504, 4.977, 0.497], [3.751, 7.275, 5.532], [6.582, 9.372, 7.024], [6.609, 5.151, 0.643], [2.764, 10.918, 3.82], [3.53, 10.126, 8.262]]}}, "run_times": ["melt and quench on the learned potential PET-MAD-S 1.6 (with VASP's single points, to correct its pressure), 6 runs (99 atoms): 5,927 to 10,816 s each on 4 vCPUs (AMD EPYC).", "r²SCAN+rVV10 relaxation in VASP, 6 runs (99 atoms): 338 to 699 s each on 16 vCPUs (AMD EPYC, Intel Xeon).", "r²SCAN response to a field in VASP, 4 runs (99 atoms): 802 to 1,800 s each on 16 vCPUs (AMD EPYC).", "r²SCAN+rVV10 force constants in VASP, 4 runs (99 atoms): 264 to 670 s each on 16 vCPUs (AMD EPYC).", "r²SCAN+rVV10 elastic constants in VASP, 6 runs (99 atoms): 680 to 1,207 s each on 16 vCPUs (AMD EPYC, Intel Xeon).", "HSE06 levels in VASP, 4 runs (99 atoms): 138 to 338 s each on 16 vCPUs (AMD EPYC).", "r²SCAN optical spectrum in VASP, 4 runs (99 atoms): 454 to 1,057 s each on 16 vCPUs (AMD EPYC, Intel Xeon)."]}